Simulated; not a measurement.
{"formula": "SrIrSiN", "space_group": "P4/nmm", "property": "band gap", "method": {"name": "HSE06, without phonons or spin–orbit coupling, but for the values that name the coupling", "program": "dft", "known_error": "In our tests HSE06 closed several narrow gaps, of up to 0.3 eV, and an optical one of 0.75 eV. A zero can also be false where the real crystal has a lower symmetry."}, "notes": ["The calculation keeps the crystal's symmetry, so it could miss a gap that needs orbitals or charges to order, or atoms to pair."], "structure": {"origin_choice": 2, "cell": {"a": 3.999, "c": 8.479}, "sites": [["Sr", "2c", 0.25, 0.25, 0.3511], ["Ir", "2a", 0.75, 0.25, 0], ["Si", "2c", 0.25, 0.25, 0.8494], ["N", "2c", 0.25, 0.25, 0.6509]], "relaxed_in": "r²SCAN", "starting_structure": "a guess, made by putting other elements into another crystal's structure, and relaxing or resizing it with learned potentials"}, "values": {"band_gap_eV": 0.0, "band_gap_with_spin_orbit_eV": 0.0}, "ground_state": {"method": "r²SCAN", "program": "dft", "energy_above_hull_meV_per_atom": 0, "band_gap_eV": 0.0, "band_gap_with_spin_orbit_eV": 0.0, "magnetic_order": "none"}, "notes_on_the_results": {"notes": ["When HSE06 is made self-consistent with spin–orbit coupling, there is still no gap."]}, "run_times": {"this_property": ["HSE06 single point with band energies (8 atoms, 128 k-points, bands at 3 k-points): 40 s on 16 vCPUs (AMD EPYC).", "HSE06 single point (8 atoms, 128 k-points): 25 s on 16 vCPUs (AMD EPYC).", "r²SCAN+SOC single point with band energies (8 atoms, 196 k-points, with a search for the band edges over many further k-points): 16 s on 16 vCPUs (Intel Xeon).", "HSE06+SOC single point with band energies (8 atoms, 128 k-points, bands at 2 k-points): 3.2 min on 16 vCPUs (AMD EPYC).", "Together these used 73 vCPU-minutes."]}}